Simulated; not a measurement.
{"material": "amorphous Co₇₅Si₁₅B₁₀", "nominal_atomic_percent": {"B": 10.0, "Co": 75.0, "Si": 15.0}, "how_its_cells_were_made": "The learned potential PET-OMat-S 1.0 cooled 4 melts of about 100 atoms (starting temperature 2400 to 2700 K) at 66 to 74 K/ps, with its pressure corrected to DFT's, to 45% of their starting temperature, and then to 300 K in a few ps. VASP, in r²SCAN at one k-point, with collinear spin from a ferromagnetic start, then relaxed each glass's atoms and volume at 0 K. So fast a quench leaves more disorder than a real glass has, and the composition may really crystallise or unmix.", "cell": "Number 4 of 4. One cell's values scatter about the glass's.", "atoms_in_the_cell": {"B": 10, "Co": 76, "Si": 15}, "structure": {"method": "A learned potential's quench, relaxed in r²SCAN by VASP.", "cubic_cell_side_angstrom": 10.15, "positions_angstrom": {"B": [[8.3, 3.64, 1.34], [1.37, 1.03, 4.73], [3.22, 3.61, 7.47], [6.34, 0.72, 3.23], [6.93, 3.28, 8.64], [1.13, 5.16, 0.63], [1.1, 5.93, 7.29], [7.12, 1.63, 8.1], [1.35, 4.42, 3.86], [4.32, 1.99, 5.29]], "Co": [[7.81, 1.16, 6.11], [4.77, 1.92, 7.36], [3.94, 6.63, 9.28], [4.99, 4.25, 8.43], [7.42, 5.08, 7.8], [4.49, 1.49, 3.26], [6.57, 3.15, 6.68], [2.6, 6.53, 1.15], [4.84, 6.39, 2.46], [6.2, 10.03, 7.66], [1.37, 6.83, 5.55], [6.99, 4.84, 5.05], [3.0, 9.98, 2.26], [3.02, 2.31, 9.0], [8.73, 0.19, 8.24], [7.42, 6.66, 1.1], [8.32, 1.48, 3.72], [4.16, 0.14, 9.42], [1.57, 4.22, 5.92], [9.83, 7.55, 7.23], [6.96, 7.1, 3.73], [2.76, 2.87, 4.32], [7.47, 9.44, 4.15], [6.34, 2.6, 4.41], [7.02, 4.38, 0.09], [9.06, 8.42, 2.47], [5.47, 6.13, 6.96], [9.78, 5.1, 4.65], [4.71, 3.96, 3.29], [8.33, 8.58, 0.05], [2.3, 7.93, 7.64], [5.57, 2.17, 9.7], [7.31, 7.78, 7.97], [9.54, 5.08, 6.92], [5.95, 8.3, 5.78], [5.62, 0.48, 5.32], [7.86, 0.41, 1.79], [9.75, 2.25, 1.61], [1.49, 3.17, 0.5], [0.14, 4.44, 2.2], [0.31, 2.62, 4.12], [1.37, 8.87, 4.02], [9.55, 4.27, 9.87], [1.78, 0.7, 0.48], [1.04, 6.54, 3.15], [8.88, 6.43, 9.14], [0.33, 1.79, 9.07], [8.33, 3.68, 3.31], [8.1, 2.2, 10.01], [6.44, 2.53, 1.87], [0.38, 8.85, 9.1], [2.55, 8.57, 9.91], [9.43, 7.74, 4.7], [6.66, 4.92, 2.46], [5.84, 8.43, 9.86], [3.61, 7.81, 5.56], [4.8, 4.62, 0.85], [8.83, 2.92, 7.82], [4.24, 8.3, 1.27], [5.34, 0.31, 1.36], [0.29, 0.32, 2.68], [2.48, 1.9, 6.51], [3.09, 5.66, 7.21], [3.81, 9.94, 6.9], [4.44, 3.98, 5.83], [10.03, 6.73, 0.97], [0.18, 1.62, 6.54], [1.18, 3.95, 8.2], [3.87, 2.33, 1.15], [3.02, 5.51, 4.38], [2.66, 4.48, 2.19], [1.28, 6.42, 9.17], [5.04, 9.04, 3.56], [9.69, 0.03, 4.9], [3.18, 0.19, 4.71], [1.42, 9.55, 6.25]], "Si": [[8.8, 6.08, 2.88], [1.18, 8.54, 1.61], [8.15, 9.09, 6.33], [7.85, 6.67, 6.03], [6.92, 0.24, 9.8], [2.01, 0.29, 8.32], [1.89, 2.04, 2.46], [2.95, 4.61, 9.62], [6.67, 8.6, 1.96], [5.15, 6.16, 4.71], [3.1, 7.63, 3.31], [9.6, 0.25, 0.41], [6.17, 6.25, 9.33], [4.77, 8.14, 7.82], [8.71, 3.23, 5.56]]}}, "density": {"method": "The volume that VASP's r²SCAN gave after the learned potential's quench.", "known_error": "Against 31 measured amorphous metals it was 3% high on average, and its root-mean-square error in a change was 9%.", "g_per_cm3": 7.95}}